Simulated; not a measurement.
{"formula": "BaAg2SnSe4", "space_group": "I222", "property": "point defect", "of": {"defect": "Sb on Sn's site"}, "method": {"name": "r²SCAN+rVV10 supercell at one k-point, searched from several starting structures in PBEsol, corrected for its size, and set against HSE06's band edges", "program": "VASP 6.6.1, with our DFT code for the band edges and the permittivity, and pydefect 0.10.1 for the correction"}, "notes": ["Charges from +1 to −3 were calculated, in a supercell of 48 atoms whose images lie 11.2 Å apart. There, at one mean-value k-point, away from Γ, VASP relaxed 19 defect structures with PBEsol, and then, with r²SCAN+rVV10, the best at each charge that the defect held. A relaxation stops, often at its first step in the second functional, once it is predicted to gain under 4 meV more in the first or 8 meV in the second, and that gain is counted. One that runs out of steps may have up to 50 meV left. The size correction (after Kumagai and Oba) uses a static permittivity of 10.6 to 14.5 by axis.", "Only the nearest neighbours are listed, so longer bonds may be left out.", "The remaining notes are on the crystal's structure and ground state.", "r²SCAN+rVV10 puts Cu's and Ag's filled d levels too high, so such a compound's gap is typically 0.6 to 1.1 eV too narrow, and can close."], "caution": "Some of these results are doubtful; see the notes after them.", "values": {"stable_charges": null, "transition_levels": null, "formation_energy_with_fermi_level_at_valence_band_top_eV": null, "formation_energy_with_fermi_level_in_mid_gap_eV": null}, "structure": {"cell": {"a": 7.14, "b": 7.463, "c": 8.339}, "sites": [["Ag", "4i", 0, 0, 0.3208], ["Ba", "2b", 0.5, 0, 0], ["Sn", "2d", 0, 0.5, 0], ["Se", "8k", 0.205, 0.3019, 0.1738]], "relaxed_in": "r²SCAN+rVV10", "starting_structure": "a measured one from the Crystallography Open Database"}, "ground_state": {"method": "r²SCAN+rVV10", "program": "our DFT code", "energy_above_hull_meV_per_atom": 0, "magnetic_order": "none"}, "notes_on_the_results": {"notes": ["The band edges are HSE06's, by our DFT code, 0.9 eV apart. Aligned by the mean electrostatic potential, HSE06's valence-band top lies 0.30 eV below r²SCAN+rVV10's, and its conduction-band bottom 0.20 eV above r²SCAN+rVV10's, whose gap is 0.36 eV with the supercell's settings. These values leave out spin–orbit coupling, which hardly changes the ground state's gap. Unless it is said below, a deep level stays put while those edges move, so its depth changes by that edge's shift.", "The defect's levels aren't settled, since at a charge of −3 the whole cell rearranged. Started from the same rearrangement, the perfect supercell gains nothing that matters in PBEsol, so the rearrangement is the defect's own, and reaches too far for this cell.", "The study goes on without counting those runs of the defect, so none of the numbers below is settled. As the Fermi level rises through the gap, the defect's charge goes from +1 to −1. (+1/−1) lies 0.07 eV above the valence-band top and 0.79 eV below the conduction-band bottom. It takes more than one electron at once, but there the charge 0 lies 0.04 eV higher by a hydrogen-like estimate, so near that a negative U isn't shown. A missing state could only deepen the donor level.", "At a charge of +1, it has 4 Se at 2.52 Å, where Sn had 4 Se at 2.54 Å. At a charge of −1, it has 4 Se at 2.64 to 2.87 Å, where Sn had 4 Se at 2.54 Å, and lies 0.4 Å off the site.", "Formation energy, not settled: 0.52 eV with the Fermi level in mid-gap (0.81 eV at the valence-band top and 0.09 eV at the conduction-band bottom), under the conditions of growth that favour the defect most, with chemical potentials, counted from the elements at 0 K, of −0.73 eV for Sb and −1.45 eV for Sn, in equilibrium with solid Ag₂Se from the Materials Project, solid AgSe₂ (structure by analogy) and solid Ba₄Sb₄Se₁₁ from the Materials Project.", "At a charge of −3 at least one starting structure didn't settle, or rearranged the whole cell, and is left out. (+1/−1) lies inside r²SCAN+rVV10's own valence band, and is in the gap only if it really stays put while that edge moves to HSE06's.", "These further numbers aren't settled. Another state at a charge of −3 isn't counted, since the whole cell rearranged. If it is counted, then by r²SCAN+rVV10's own states, at +1, −1, −2 and −3, (−1/−3) lies 0.10 eV below the conduction-band bottom."], "on_the_method": {"known_error": "Twenty donors' levels were 0.15 eV from measured ones on average, but the seven deeper than 0.1 eV were 0.4 off and the worst 1.4; formation energies were 0.5 eV off for Schottky and Frenkel pairs, nearly all in halides, and a like calculation of neutral oxygen vacancies was 0.8 eV off."}}, "run_times": {"this_property": ["Our DFT code, r²SCAN single point, 2 runs (8 atoms): 7 s (45 k-points) and 13 s (192 k-points) on 4 vCPUs (AMD EPYC).", "Our DFT code, r²SCAN single point with band energies, 2 runs (8 atoms, 108 k-points): 13 s (bands at 8 k-points) and 33 s (bands at 95 k-points) on 4 vCPUs (AMD EPYC).", "Our DFT code, HSE06 single point with band energies (8 atoms, 4×4×4 k-mesh, bands at 2 k-points): 62 s on 16 vCPUs (AMD EPYC).", "Our DFT code, HSE06 single point (8 atoms, 4×4×4 k-mesh): 48 s on 16 vCPUs (AMD EPYC).", "Our DFT code, r²SCAN single point with band energies (8 atoms, 96 k-points, bands at 4 k-points): 14 s on 4 vCPUs (AMD EPYC).", "Our DFT code, r²SCAN DFPT Γ-point phonons, permittivity and Born charges with their ground state (8 atoms, 192 k-points, 8×8×8 k-mesh for the density and further k-points of its own for the field's response): 1.9 min on 16 vCPUs (AMD EPYC).", "pydefect, finite-size charge corrections, 21 runs: 2 to 4 s each on 4 vCPUs (AMD EPYC), summing to 59 s.", "Its runs, timed or not, include those on the perfect crystal, and any on an element, but not those behind its hull of competing phases."]}}